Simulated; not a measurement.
{"material": "amorphous SiO₂/largely crystalline HfO₂ with an oxide layer of 50% Ta and 50% Y", "family": "dipole layers between amorphous silica and largely crystalline hafnia", "design": {"dopant": "Y", "codopant": "Ta", "share": 50}, "added_cations_1e14_per_cm2": {"Ta": 3.63, "Y": 3.63}, "method": "Learned potentials made this structure. NEP89 quenched the two films, and PET-MAD relaxed them, and then, with every mass set to 25 u, melted the middle of the stack at 5000 K, held it at 3200 K for 4.5 ps, cooled it to 1400 K in 9 ps and then to 100 K, and relaxed it. r²SCAN at 500 eV (PAW, Γ point, dipole correction) then relaxed it for up to 12 steps, towards 0.12 eV/Å. Atoms tagged 0 stayed where the potentials put them, and those tagged 2 moved as one body. The undoped stacks' and crystalline oxides' values were calculated beforehand in the DFT code, with the same PAW files. A threshold shift is the vacuum step of a blank, which is the same stack with a layer of HfO₂, less this stack's.", "check_against_measurements": "This method missed its check: for six elements, differences between mean shifts were 0.32 V off, where 0.25 was allowed and predicting no change gives 0.44. That supports a large change's direction, and not its size. The other quantities are unchecked. Measured with Y alone, in other stacks: −0.14 V for 0.1 nm of its oxide, and −0.22 V for 0.7 nm (Zheng et al., IEEE Transactions on Electron Devices, 2022).", "limits": "There is no silicon channel, gate metal or fixed charge, and the layer was put at the interface by hand. The potentials have no explicit long-range electrostatics. PET-MAD's energies favour large dipoles more than r²SCAN's do, so it probably exaggerates differences between layers. The slab's free faces can set its gap. The melt's height is fixed by an assumed volume for each oxide, which the added thickness mostly repeats.", "note": "This is one small glass. Its step scatters from glass to glass by 0.6 to 1.2 V, depending on the layer, so only the mean of many is a prediction. A state's shares are as the DFT code divides it among the atoms, and another division would give other shares.", "zero_of_the_shifts": "The blank only adds HfO₂ to HfO₂, which should shift nothing, yet its vacuum step lies 0.26 ± 0.05 V from that of the stack with no layer, for an unknown cause. So the zero of these shifts is unsure by about that much, and those from the blank were mostly more negative than the measured ones. This layer's mean shift is negative from the blank and positive from the stack with no layer, so the calculation doesn't show which way it moves a threshold.", "threshold_shift_of_all_cells_V": {"mean": -0.255, "standard_error": 0.076, "cells": 125, "mean_from_the_stack_with_no_layer": 0.014}, "r2SCAN": {"vacuum_step_hafnia_less_silica_eV": -1.165, "slab_gap_eV": 3.933, "highest_filled_state_shares": {"O": 0.94, "Si": 0.01, "Hf": 0.01, "Y": 0.01, "Ta": 0.02}, "lowest_empty_state_shares": {"O": 0.35, "Si": 0.01, "Hf": 0.15, "Y": 0.01, "Ta": 0.47}, "threshold_shift_V": 0.249, "largest_force_left_eV_per_angstrom": 0.069, "dopants": {"Ta": {"effective_coordination_number": 4.55, "oxygen_bond_angstrom": 1.907, "share_of_its_oxygens_on_Si": 0.25, "share_of_its_oxygens_on_Hf": 0.55}, "Y": {"effective_coordination_number": 4.89, "oxygen_bond_angstrom": 2.238, "share_of_its_oxygens_on_Si": 0.5, "share_of_its_oxygens_on_Hf": 0.33}}, "Si_O_Si_bridges": 40, "oxygens_on_one_Si": 15, "O_O_bonds": 0}, "structure_from_the_learned_potentials": {"cell_angstrom": [10.5, 10.5, 30.0], "elements": "O O O O O O O O O O Si O O Si O Si O Si Si Si O O Si O Si Si O O O O O O O O O Si Si Si Si O O O O Si Si Si Si O O O O O O Si O Si Si Si O Si Si O O O Si O O O O O O O O O Hf O O Hf O O O O Hf Hf O Hf Hf O O O O O O O Hf Hf Hf O O O Hf O O O O Hf O O O O O Hf Hf O O O O Hf O O O Hf Hf O O Hf Hf O O O Hf O Hf O O Hf Hf O Hf O Hf O O O O O O O O Y O Y O O O O Ta Ta O Ta O O Ta O Y O O Y", "tags": "111111010110011001101100110001111110100000001100101011010100010101000000212212122222111121121111122112211112221212222211212122112222211111212211111111111111111111111111", "positions_angstrom": [[1.466, 5.208, 11.187], [5.004, 7.463, 13.767], [9.575, 9.935, 11.093], [1.422, 0.382, 9.962], [9.474, 5.352, 11.496], [8.062, 5.974, 15.927], [4.453, 9.65, 6.96], [5.751, 5.702, 16.858], [8.537, 1.467, 6.511], [8.413, 7.424, 10.35], [4.331, 7.972, 12.398], [7.376, 3.233, 5.198], [0.946, 4.693, 7.2], [3.027, 5.45, 11.458], [6.011, 0.127, 10.817], [6.876, 3.673, 9.122], [5.668, 2.308, 6.723], [6.438, 0.892, 12.215], [1.402, 1.973, 10.456], [7.638, 4.477, 6.239], [7.438, 4.807, 10.12], [6.991, 2.126, 9.573], [7.037, 1.801, 5.983], [3.736, 7.984, 9.019], [7.223, 5.087, 16.994], [10.474, 10.28, 9.652], [4.227, 7.091, 6.612], [0.634, 2.072, 6.791], [2.06, 8.692, 7.093], [8.332, 8.106, 12.896], [3.807, 5.632, 10.075], [5.274, 7.561, 11.096], [7.99, 1.356, 12.148], [10.379, 1.949, 11.202], [0.192, 7.603, 11.69], [10.15, 5.696, 7.224], [9.181, 8.189, 11.583], [1.544, 3.213, 7.529], [5.978, 0.838, 9.37], [6.539, 0.26, 5.606], [0.088, 8.867, 8.926], [5.784, 6.479, 8.589], [7.687, 3.846, 7.737], [4.573, 2.698, 7.849], [6.283, 9.919, 14.98], [4.715, 6.913, 9.716], [0.469, 8.68, 7.344], [9.09, 5.178, 6.098], [6.299, 10.273, 13.388], [5.279, 3.87, 8.764], [1.054, 6.048, 19.245], [10.352, 9.984, 6.568], [2.475, 2.11, 11.589], [9.513, 0.932, 12.107], [9.738, 0.863, 8.698], [0.359, 5.997, 12.102], [5.798, 6.813, 6.981], [8.714, 5.82, 10.127], [4.536, 1.378, 8.805], [9.944, 0.983, 7.098], [3.575, 8.362, 7.43], [0.728, 5.89, 13.641], [6.461, 5.6, 6.152], [10.066, 0.566, 13.561], [6.073, 9.755, 6.823], [5.426, 2.108, 12.421], [9.519, 5.755, 8.717], [6.605, 8.215, 6.671], [3.15, 3.108, 7.188], [6.627, 10.364, 8.239], [1.504, 2.949, 9.117], [10.481, 7.232, 6.826], [4.689, 1.466, 22.984], [7.076, 3.454, 16.798], [1.187, 8.188, 24.374], [1.184, 9.442, 22.791], [6.265, 1.031, 18.34], [6.435, 5.603, 23.274], [3.969, 4.955, 15.03], [1.189, 6.716, 22.986], [6.435, 4.228, 24.744], [8.183, 9.444, 22.791], [9.936, 5.605, 23.274], [4.688, 2.936, 24.376], [3.256, 0.044, 21.133], [2.543, 1.932, 18.616], [8.124, 5.185, 20.429], [9.931, 5.71, 21.25], [8.186, 6.719, 22.984], [6.874, 3.249, 20.421], [1.215, 0.821, 17.19], [1.19, 4.19, 22.794], [7.947, 5.304, 18.44], [3.621, 0.022, 18.26], [1.055, 4.635, 20.634], [1.718, 9.399, 20.734], [10.26, 10.474, 18.582], [2.938, 1.788, 24.802], [2.936, 4.229, 24.752], [8.103, 7.22, 20.313], [4.946, 0.172, 19.831], [9.932, 1.79, 24.801], [2.938, 7.04, 24.802], [6.167, 5.625, 21.141], [4.653, 4.944, 19.156], [4.927, 3.84, 20.72], [9.59, 3.387, 20.584], [6.436, 9.48, 24.749], [8.187, 1.471, 22.976], [4.686, 6.718, 22.982], [4.151, 2.143, 19.966], [9.934, 0.354, 23.275], [3.026, 10.117, 16.345], [6.435, 7.037, 24.801], [9.936, 7.039, 24.8], [4.692, 9.443, 22.789], [4.684, 4.191, 22.793], [2.936, 0.354, 23.274], [2.906, 7.877, 20.818], [9.45, 0.062, 20.889], [1.185, 1.466, 22.991], [4.416, 6.918, 20.067], [4.688, 8.188, 24.374], [0.92, 8.788, 18.914], [2.937, 9.481, 24.743], [8.186, 2.938, 24.37], [3.918, 4.947, 17.193], [1.481, 3.374, 19.261], [8.186, 4.196, 22.788], [6.441, 1.787, 24.799], [8.185, 8.188, 24.375], [9.935, 4.231, 24.745], [6.439, 0.351, 23.273], [2.112, 5.684, 16.635], [8.872, 1.576, 18.609], [7.756, 9.052, 20.563], [8.372, 1.908, 20.6], [5.662, 8.682, 19.967], [1.186, 2.939, 24.378], [7.094, 0.647, 15.702], [2.937, 5.601, 23.279], [9.931, 9.481, 24.746], [3.063, 5.19, 21.155], [3.505, 3.032, 17.307], [9.772, 9.815, 16.453], [3.048, 6.878, 12.305], [10.43, 7.198, 16.883], [6.522, 4.552, 13.832], [6.645, 0.434, 21.059], [8.489, 7.911, 17.032], [1.939, 0.474, 14.815], [3.428, 0.923, 13.098], [4.281, 2.236, 14.661], [4.729, 9.968, 15.431], [1.189, 0.684, 19.772], [7.06, 8.578, 15.437], [7.535, 1.703, 17.172], [0.043, 0.676, 15.464], [3.768, 4.374, 12.37], [4.86, 3.76, 13.797], [2.335, 8.326, 16.178], [8.472, 9.376, 18.726], [1.498, 7.109, 17.818], [3.694, 9.417, 12.431], [7.032, 6.708, 14.072], [3.556, 7.038, 18.304], [9.418, 1.991, 16.034], [2.502, 6.583, 14.639]]}, "structure_after_r2SCAN": {"cell_angstrom": [10.5, 10.5, 30.0], "elements": "O O O O O O O O O O Si O O Si O Si O Si Si Si O O Si O Si Si O O O O O O O O O Si Si Si Si O O O O Si Si Si Si O O O O O O Si O Si Si Si O Si Si O O O Si O O O O O O O O O Hf O O Hf O O O O Hf Hf O Hf Hf O O O O O O O Hf Hf Hf O O O Hf O O O O Hf O O O O O Hf Hf O O O O Hf O O O Hf Hf O O Hf Hf O O O Hf O Hf O O Hf Hf O Hf O Hf O O O O O O O O Y O Y O O O O Ta Ta O Ta O O Ta O Y O O Y", "tags": "111111010110011001101100110001111110100000001100101011010100010101000000212212122222111121121111122112211112221212222211212122112222211111212211111111111111111111111111", "positions_angstrom": [[1.465, 5.353, 11.117], [4.935, 7.657, 13.757], [9.561, 9.988, 11.076], [1.434, 0.385, 9.964], [9.49, 5.414, 11.502], [8.282, 6.264, 15.851], [4.453, 9.65, 6.96], [5.953, 6.06, 16.678], [8.537, 1.467, 6.511], [8.397, 7.449, 10.33], [4.336, 8.118, 12.333], [7.376, 3.233, 5.198], [0.946, 4.693, 7.2], [3.015, 5.556, 11.454], [6.016, 0.205, 10.85], [6.876, 3.673, 9.122], [5.668, 2.308, 6.723], [6.48, 1.069, 12.179], [1.432, 1.979, 10.444], [7.638, 4.477, 6.239], [7.453, 4.805, 10.12], [7.001, 2.123, 9.548], [7.037, 1.801, 5.983], [3.736, 7.984, 9.019], [7.416, 5.431, 16.932], [10.486, 10.286, 9.645], [4.227, 7.091, 6.612], [0.634, 2.072, 6.791], [2.06, 8.692, 7.093], [8.249, 8.223, 12.859], [3.882, 5.646, 10.117], [5.31, 7.654, 11.072], [8.039, 1.476, 12.1], [10.417, 1.994, 11.17], [0.143, 7.696, 11.701], [10.15, 5.696, 7.224], [9.126, 8.251, 11.564], [1.544, 3.213, 7.529], [5.978, 0.838, 9.37], [6.539, 0.26, 5.606], [0.088, 8.867, 8.926], [5.784, 6.479, 8.589], [7.687, 3.846, 7.737], [4.573, 2.698, 7.849], [6.372, 10.205, 14.995], [4.742, 6.944, 9.724], [0.469, 8.68, 7.344], [9.09, 5.178, 6.098], [6.307, 10.505, 13.395], [5.279, 3.87, 8.764], [1.277, 6.419, 19.21], [10.352, 9.984, 6.568], [2.517, 2.166, 11.556], [9.542, 0.994, 12.071], [9.738, 0.863, 8.698], [0.369, 6.094, 12.084], [5.798, 6.813, 6.981], [8.716, 5.841, 10.129], [4.536, 1.378, 8.805], [9.944, 0.983, 7.098], [3.575, 8.362, 7.43], [0.826, 6.001, 13.602], [6.461, 5.6, 6.152], [10.108, 0.656, 13.526], [6.073, 9.755, 6.823], [5.494, 2.314, 12.356], [9.519, 5.755, 8.717], [6.605, 8.215, 6.671], [3.15, 3.108, 7.188], [6.627, 10.364, 8.239], [1.504, 2.949, 9.117], [10.481, 7.232, 6.826], [4.926, 1.885, 22.92], [7.256, 3.799, 16.782], [1.424, 8.606, 24.31], [1.421, 9.86, 22.727], [6.468, 1.382, 18.304], [6.673, 6.022, 23.209], [4.077, 5.199, 15.001], [1.426, 7.135, 22.922], [6.672, 4.647, 24.68], [8.42, 9.862, 22.727], [10.174, 6.024, 23.21], [4.926, 3.355, 24.311], [3.458, 0.461, 21.079], [2.773, 2.307, 18.56], [8.342, 5.58, 20.378], [10.156, 6.1, 21.192], [8.423, 7.138, 22.92], [7.101, 3.646, 20.369], [1.388, 1.194, 17.107], [1.427, 4.609, 22.73], [8.087, 5.733, 18.384], [3.799, 0.373, 18.23], [1.282, 5.024, 20.589], [1.934, 9.806, 20.666], [10.46, 10.844, 18.516], [3.176, 2.207, 24.737], [3.173, 4.648, 24.688], [8.332, 7.613, 20.282], [5.15, 0.54, 19.79], [10.169, 2.208, 24.737], [3.176, 7.459, 24.738], [6.391, 6.024, 21.083], [4.943, 5.317, 19.066], [5.152, 4.232, 20.648], [9.806, 3.78, 20.497], [6.673, 9.899, 24.685], [8.424, 1.89, 22.911], [4.924, 7.137, 22.918], [4.395, 2.527, 19.895], [10.171, 0.772, 23.21], [3.125, 10.424, 16.334], [6.672, 7.456, 24.736], [10.174, 7.458, 24.736], [4.93, 9.861, 22.725], [4.921, 4.61, 22.729], [3.173, 0.773, 23.21], [3.145, 8.307, 20.714], [9.659, 0.443, 20.78], [1.423, 1.885, 22.927], [4.631, 7.287, 19.991], [4.925, 8.606, 24.309], [1.143, 9.17, 18.827], [3.174, 9.899, 24.678], [8.424, 3.356, 24.306], [4.11, 5.332, 17.141], [1.738, 3.733, 19.267], [8.424, 4.614, 22.724], [6.678, 2.205, 24.734], [8.423, 8.607, 24.311], [10.172, 4.65, 24.681], [6.676, 0.77, 23.209], [2.276, 6.012, 16.604], [9.068, 1.946, 18.524], [7.963, 9.444, 20.489], [8.587, 2.305, 20.514], [5.885, 9.052, 19.892], [1.424, 3.358, 24.314], [7.199, 0.944, 15.665], [3.175, 6.02, 23.214], [10.169, 9.9, 24.682], [3.324, 5.618, 21.072], [3.715, 3.423, 17.269], [9.959, 10.101, 16.388], [3.06, 7.023, 12.219], [10.577, 7.493, 16.873], [6.56, 4.768, 13.788], [6.855, 0.826, 21.002], [8.645, 8.224, 16.987], [2.06, 0.71, 14.737], [3.55, 1.064, 13.054], [4.391, 2.43, 14.658], [4.823, 10.227, 15.442], [1.39, 1.062, 19.688], [7.13, 8.854, 15.444], [7.714, 2.037, 17.1], [0.18, 0.956, 15.38], [3.665, 4.48, 12.434], [4.905, 3.954, 13.778], [2.454, 8.634, 16.128], [8.672, 9.734, 18.648], [1.669, 7.47, 17.761], [3.705, 9.564, 12.336], [6.975, 6.917, 14.152], [3.751, 7.364, 18.229], [9.542, 2.274, 15.935], [2.578, 6.808, 14.58]]}, "run_times": ["melt and quench of 2 cells with the learned potential PET-MAD, 64 runs (168 atoms): 2,266 to 6,217 s each on 4 vCPUs (AMD EPYC, Intel Xeon).", "r²SCAN relaxation, 128 runs (168 atoms): 132 to 744 s each on 16 vCPUs (AMD EPYC, Intel Xeon).", "HSE06 single point, 4 runs (168 atoms): 416 to 631 s each on 16 vCPUs (AMD EPYC)."]}